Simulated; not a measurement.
{"material": "amorphous SiO₂/largely crystalline HfO₂ with an oxide layer of 50% Ca and 50% Ga", "family": "dipole layers between amorphous silica and largely crystalline hafnia", "design": {"dopant": "Ca", "codopant": "Ga", "share": 50}, "added_cations_1e14_per_cm2": {"Ca": 3.63, "Ga": 3.63}, "method": "Learned potentials made this structure. NEP89 quenched the two films, and PET-MAD relaxed them, and then, with every mass set to 25 u, melted the middle of the stack at 5000 K, held it at 3200 K for 4.5 ps, cooled it to 1400 K in 9 ps and then to 100 K, and relaxed it. r²SCAN at 500 eV (PAW, Γ point, dipole correction) then relaxed it for up to 12 steps, towards 0.12 eV/Å. Atoms tagged 0 stayed where the potentials put them, and those tagged 2 moved as one body. The undoped stacks' and crystalline oxides' values were calculated beforehand in the DFT code, with the same PAW files. A threshold shift is the vacuum step of a blank, which is the same stack with a layer of HfO₂, less this stack's.", "check_against_measurements": "This method missed its check: for six elements, differences between mean shifts were 0.32 V off, where 0.25 was allowed and predicting no change gives 0.44. That supports a large change's direction, and not its size. The other quantities are unchecked. No measured shift was compared for Ca. No measured shift was compared for Ga.", "limits": "There is no silicon channel, gate metal or fixed charge, and the layer was put at the interface by hand. The potentials have no explicit long-range electrostatics. PET-MAD's energies favour large dipoles more than r²SCAN's do, so it probably exaggerates differences between layers. The slab's free faces can set its gap. The melt's height is fixed by an assumed volume for each oxide, which the added thickness mostly repeats.", "note": "This is one small glass. Its step scatters from glass to glass by 0.6 to 1.2 V, depending on the layer, so only the mean of many is a prediction. A state's shares are as the DFT code divides it among the atoms, and another division would give other shares.", "zero_of_the_shifts": "The blank only adds HfO₂ to HfO₂, which should shift nothing, yet its vacuum step lies 0.26 ± 0.05 V from that of the stack with no layer, for an unknown cause. So the zero of these shifts is unsure by about that much, and those from the blank were mostly more negative than the measured ones.", "threshold_shift_of_all_cells_V": {"mean": -0.454, "standard_error": 0.081, "cells": 127, "mean_from_the_stack_with_no_layer": -0.193}, "r2SCAN": {"vacuum_step_hafnia_less_silica_eV": -1.777, "slab_gap_eV": 3.697, "highest_filled_state_shares": {"O": 0.94, "Si": 0.04, "Hf": 0.0, "Ca": 0.02, "Ga": 0.0}, "lowest_empty_state_shares": {"O": 0.4, "Si": 0.0, "Hf": 0.56, "Ca": 0.0, "Ga": 0.04}, "threshold_shift_V": 0.349, "largest_force_left_eV_per_angstrom": 0.123, "dopants": {"Ca": {"effective_coordination_number": 4.59, "oxygen_bond_angstrom": 2.365, "share_of_its_oxygens_on_Si": 0.67, "share_of_its_oxygens_on_Hf": 0.53}, "Ga": {"effective_coordination_number": 3.93, "oxygen_bond_angstrom": 1.857, "share_of_its_oxygens_on_Si": 0.25, "share_of_its_oxygens_on_Hf": 0.75}}, "Si_O_Si_bridges": 40, "oxygens_on_one_Si": 16, "O_O_bonds": 0}, "structure_from_the_learned_potentials": {"cell_angstrom": [10.5, 10.5, 29.0], "elements": "O Si Si Si O O O Si O O O Si Si O Si O Si Si Si O Si O O Si O O O Si Si O O O O O Si O O Si O O Si O O O O Si O O Si O O O O Si O Si O O O Si Si O O Si O O O O O O O O O O O O O O O Hf O O O Hf O O O Hf O O Hf O Hf O O O O Hf O O O Hf O O Hf O O Hf Hf Hf O O O Hf O Hf O O O O O Hf Hf Hf Hf O O O Hf Hf O O Hf O O O Hf Hf Hf O Hf O O O Ca Ga Ga O O Ga Ga O O Ca O O O Ca O Ca O O", "tags": "001111000001101110010001101001100011101001111100110101001111100011011110122121111112121212212111211222211221211221212212121221111222122211212221111111111111111111", "positions_angstrom": [[3.377, 3.662, 6.151], [4.443, 4.417, 7.134], [6.865, 6.199, 9.337], [5.846, 0.392, 12.436], [7.3, 7.588, 12.871], [2.136, 7.69, 11.978], [4.053, 10.207, 8.599], [3.452, 9.07, 7.596], [10.32, 10.194, 5.964], [0.429, 7.787, 7.247], [9.6, 4.135, 7.462], [5.794, 7.981, 13.458], [4.929, 9.898, 9.937], [0.727, 4.237, 5.507], [7.404, 0.014, 15.758], [4.806, 0.477, 11.142], [0.517, 7.856, 11.537], [1.226, 7.245, 8.596], [0.24, 4.218, 8.581], [3.297, 4.0, 13.719], [5.361, 7.169, 7.079], [0.87, 9.965, 8.419], [9.397, 2.346, 5.473], [8.267, 6.516, 12.069], [0.7, 1.352, 10.271], [4.699, 8.564, 6.692], [9.738, 2.333, 12.334], [9.644, 3.925, 5.875], [10.428, 0.563, 9.094], [4.301, 8.518, 10.582], [9.078, 10.378, 9.703], [4.219, 6.012, 7.012], [7.773, 5.666, 8.106], [6.551, 6.678, 6.087], [3.015, 3.026, 12.41], [5.971, 5.059, 10.099], [10.191, 3.743, 10.02], [0.819, 9.331, 6.919], [7.355, 0.101, 11.823], [2.749, 7.837, 8.434], [1.814, 3.294, 6.353], [7.863, 6.665, 10.514], [5.862, 1.72, 13.309], [2.127, 0.999, 15.947], [1.932, 7.67, 17.619], [3.671, 7.282, 11.407], [6.019, 4.172, 6.742], [0.948, 5.666, 8.692], [7.614, 0.424, 10.192], [6.491, 9.916, 9.499], [9.992, 1.498, 7.841], [9.921, 6.752, 12.084], [1.41, 1.772, 5.943], [4.405, 4.563, 10.153], [2.364, 9.515, 6.468], [7.235, 5.285, 6.597], [4.68, 7.055, 12.662], [4.183, 3.446, 11.302], [0.55, 7.833, 9.947], [0.254, 2.672, 11.157], [5.373, 5.774, 18.65], [4.112, 3.984, 8.659], [5.928, 7.349, 8.607], [10.37, 1.303, 6.259], [9.735, 7.499, 14.661], [1.622, 3.391, 11.677], [1.483, 3.366, 7.951], [7.429, 1.985, 10.06], [5.305, 9.52, 13.187], [6.762, 6.061, 17.942], [3.543, 5.913, 10.545], [8.346, 4.826, 5.48], [0.008, 9.209, 12.256], [3.618, 5.508, 21.709], [0.116, 0.257, 21.706], [8.93, 1.734, 19.836], [7.116, 8.035, 21.519], [8.635, 4.193, 19.29], [2.192, 4.171, 19.269], [3.446, 8.041, 19.228], [3.824, 1.394, 17.972], [2.058, 9.53, 19.364], [2.593, 8.519, 15.068], [0.117, 4.034, 23.095], [8.787, 7.0, 19.806], [8.866, 2.74, 23.466], [8.653, 1.062, 15.992], [1.867, 1.371, 21.989], [7.749, 9.699, 14.414], [5.366, 7.993, 23.474], [3.618, 4.033, 23.092], [0.271, 9.873, 14.747], [5.369, 1.37, 21.989], [9.92, 7.41, 17.525], [9.065, 9.548, 19.472], [0.138, 4.833, 18.099], [3.616, 2.782, 21.505], [0.725, 8.215, 15.966], [5.404, 1.634, 19.907], [1.871, 5.18, 23.526], [3.617, 0.255, 21.703], [8.867, 6.626, 22.006], [1.866, 2.74, 23.46], [5.957, 9.328, 19.429], [8.776, 5.799, 17.964], [8.867, 10.437, 23.523], [0.118, 5.51, 21.713], [8.998, 0.547, 18.045], [0.116, 9.29, 23.101], [1.837, 0.63, 17.832], [1.827, 6.865, 19.861], [5.367, 2.739, 23.461], [0.11, 2.785, 21.508], [0.172, 3.231, 19.374], [5.368, 5.179, 23.524], [9.652, 5.458, 14.545], [0.108, 8.037, 21.52], [8.864, 7.994, 23.481], [2.93, 1.546, 13.058], [7.116, 2.783, 21.506], [5.188, 6.762, 19.929], [8.866, 1.373, 21.991], [7.12, 2.927, 19.484], [5.369, 6.622, 22.002], [7.118, 4.032, 23.094], [7.141, 1.639, 18.029], [0.254, 9.794, 17.523], [0.153, 1.898, 17.847], [5.597, 0.209, 18.055], [3.617, 9.288, 23.098], [7.119, 5.508, 21.711], [1.868, 10.435, 23.52], [0.28, 8.316, 19.182], [5.366, 10.435, 23.521], [1.864, 7.994, 23.473], [8.869, 5.181, 23.527], [1.988, 5.546, 17.688], [3.639, 2.792, 19.43], [7.117, 9.288, 23.1], [1.852, 1.73, 19.784], [1.867, 6.623, 22.003], [7.118, 0.255, 21.706], [3.615, 8.033, 21.518], [4.018, 6.286, 17.878], [2.15, 9.948, 13.331], [2.041, 4.498, 14.937], [9.364, 9.14, 13.788], [2.787, 4.099, 16.552], [0.374, 3.882, 14.489], [4.145, 8.318, 15.925], [7.545, 8.49, 19.736], [5.58, 7.708, 15.047], [8.632, 5.106, 16.089], [0.073, 1.674, 14.901], [5.324, 4.16, 19.069], [8.252, 5.152, 12.952], [4.218, 9.134, 17.536], [4.142, 1.938, 15.048], [7.507, 9.727, 17.237], [7.548, 2.894, 12.047], [5.825, 0.482, 15.935], [1.17, 6.076, 15.637]]}, "structure_after_r2SCAN": {"cell_angstrom": [10.5, 10.5, 29.0], "elements": "O Si Si Si O O O Si O O O Si Si O Si O Si Si Si O Si O O Si O O O Si Si O O O O O Si O O Si O O Si O O O O Si O O Si O O O O Si O Si O O O Si Si O O Si O O O O O O O O O O O O O O O Hf O O O Hf O O O Hf O O Hf O Hf O O O O Hf O O O Hf O O Hf O O Hf Hf Hf O O O Hf O Hf O O O O O Hf Hf Hf Hf O O O Hf Hf O O Hf O O O Hf Hf Hf O Hf O O O Ca Ga Ga O O Ga Ga O O Ca O O O Ca O Ca O O", "tags": "001111000001101110010001101001100011101001111100110101001111100011011110122121111112121212212111211222211221211221212212121221111222122211212221111111111111111111", "positions_angstrom": [[3.377, 3.662, 6.151], [4.443, 4.417, 7.134], [6.919, 6.249, 9.335], [5.993, 0.477, 12.375], [7.365, 7.719, 12.883], [2.232, 7.694, 11.928], [4.053, 10.207, 8.599], [3.452, 9.07, 7.596], [10.32, 10.194, 5.964], [0.429, 7.787, 7.247], [9.6, 4.135, 7.462], [5.878, 8.099, 13.49], [4.968, 9.936, 9.911], [0.727, 4.237, 5.507], [8.068, 0.552, 15.615], [4.829, 0.48, 11.161], [0.648, 7.998, 11.501], [1.226, 7.245, 8.596], [0.24, 4.218, 8.581], [3.562, 4.312, 13.511], [5.361, 7.169, 7.079], [0.87, 9.965, 8.419], [9.397, 2.346, 5.473], [8.328, 6.682, 12.076], [0.733, 1.378, 10.244], [4.699, 8.564, 6.692], [9.993, 2.44, 12.394], [9.644, 3.925, 5.875], [10.428, 0.563, 9.094], [4.369, 8.556, 10.574], [9.101, 10.344, 9.673], [4.219, 6.012, 7.012], [7.773, 5.666, 8.106], [6.551, 6.678, 6.087], [3.165, 3.243, 12.331], [6.072, 5.073, 10.077], [10.201, 3.758, 10.029], [0.819, 9.331, 6.919], [7.431, 0.071, 11.725], [2.749, 7.837, 8.434], [1.814, 3.294, 6.353], [7.911, 6.748, 10.515], [6.063, 1.874, 13.123], [2.72, 1.536, 15.844], [2.966, 8.271, 17.207], [3.773, 7.306, 11.406], [6.019, 4.172, 6.742], [0.948, 5.666, 8.692], [7.665, 0.46, 10.131], [6.502, 10.019, 9.417], [9.992, 1.498, 7.841], [9.979, 7.014, 12.147], [1.41, 1.772, 5.943], [4.513, 4.592, 10.109], [2.364, 9.515, 6.468], [7.235, 5.285, 6.597], [4.763, 7.177, 12.685], [4.35, 3.448, 11.219], [0.556, 7.842, 9.931], [0.406, 2.735, 11.122], [6.168, 6.412, 18.507], [4.112, 3.984, 8.659], [5.928, 7.349, 8.607], [10.37, 1.303, 6.259], [10.285, 7.948, 14.598], [1.784, 3.514, 11.516], [1.483, 3.366, 7.951], [7.562, 2.029, 10.05], [5.484, 9.672, 13.234], [7.566, 6.769, 17.858], [3.672, 5.935, 10.554], [8.346, 4.826, 5.48], [0.304, 9.448, 12.081], [4.387, 6.193, 21.534], [0.886, 0.942, 21.531], [9.686, 2.377, 19.674], [7.886, 8.721, 21.344], [9.388, 4.84, 19.177], [2.939, 4.811, 19.107], [4.244, 8.678, 19.052], [4.538, 2.066, 17.767], [2.782, 10.114, 19.193], [3.117, 9.118, 14.791], [0.887, 4.719, 22.92], [9.548, 7.67, 19.653], [9.635, 3.426, 23.291], [9.36, 1.556, 15.796], [2.637, 2.056, 21.814], [8.268, 10.159, 14.295], [6.136, 8.678, 23.3], [4.387, 4.718, 22.917], [0.821, 10.331, 14.507], [6.138, 2.055, 21.814], [10.922, 7.88, 17.502], [9.741, 10.198, 19.327], [0.874, 5.327, 17.878], [4.385, 3.467, 21.331], [1.371, 8.765, 15.755], [6.151, 2.29, 19.723], [2.64, 5.866, 23.351], [4.387, 0.94, 21.528], [9.637, 7.311, 21.831], [2.636, 3.425, 23.285], [6.625, 9.957, 19.275], [9.568, 6.388, 17.85], [9.637, 11.122, 23.348], [0.888, 6.195, 21.538], [9.716, 1.158, 17.859], [0.886, 9.975, 22.927], [2.552, 1.206, 17.707], [2.567, 7.541, 19.616], [6.137, 3.424, 23.286], [0.879, 3.471, 21.333], [0.927, 3.816, 19.198], [6.137, 5.865, 23.35], [10.024, 5.918, 14.347], [0.878, 8.722, 21.345], [9.634, 8.679, 23.306], [3.028, 1.833, 13.085], [7.885, 3.469, 21.332], [5.969, 7.417, 19.777], [9.636, 2.058, 21.817], [7.88, 3.551, 19.306], [6.139, 7.307, 21.828], [7.888, 4.718, 22.919], [7.902, 2.244, 17.869], [0.957, 10.341, 17.38], [0.873, 2.454, 17.715], [6.288, 0.846, 17.882], [4.387, 9.974, 22.923], [7.889, 6.194, 21.536], [2.638, 11.121, 23.345], [0.97, 8.996, 19.113], [6.136, 11.12, 23.346], [2.634, 8.679, 23.298], [9.639, 5.867, 23.352], [2.689, 6.171, 17.498], [4.39, 3.457, 19.236], [7.887, 9.973, 22.926], [2.622, 2.365, 19.626], [2.637, 7.308, 21.828], [7.888, 0.94, 21.531], [4.384, 8.718, 21.343], [4.785, 6.844, 17.774], [2.645, 10.18, 12.913], [2.526, 5.039, 14.816], [9.86, 9.569, 13.695], [3.44, 4.7, 16.371], [0.832, 4.452, 14.335], [4.429, 8.692, 15.978], [8.222, 9.113, 19.527], [5.75, 7.84, 15.069], [9.228, 5.652, 16.032], [0.763, 2.115, 14.572], [6.125, 4.802, 18.913], [8.448, 5.327, 12.962], [4.912, 9.829, 17.369], [4.616, 2.346, 14.946], [8.191, 10.291, 17.104], [7.796, 3.041, 11.979], [6.551, 1.149, 15.809], [1.847, 6.65, 15.5]]}, "run_times": ["melt and quench of 2 cells with the learned potential PET-MAD, 64 runs (162 atoms): 1,924 to 5,153 s each on 4 vCPUs (AMD EPYC, Intel Xeon).", "r²SCAN relaxation, 127 runs (162 atoms): 104 to 951 s each on 16 vCPUs (AMD EPYC, Intel Xeon).", "HSE06 single point, 4 runs (162 atoms): 453 to 1,264 s each on 16 vCPUs (AMD EPYC, Intel Xeon)."]}